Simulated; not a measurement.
{"formula": "Ca2Au3Ga6", "space_group": "P-62m", "property": "optical response and colour of a metal", "method": {"name": "r²SCAN", "program": "dft", "known_error": "In our tests on 21 metals, its reflectance near 633 nm missed the measured one by 4 percentage points in the median, but by 19 to 28 in copper, TiN and AuAl₂, and in an earlier test by 38 in VN."}, "notes": ["The spectrum is that of independent particles, without local fields or spin–orbit coupling. The free electrons' damping isn't calculated, but taken as 0.1 eV. The transitions between bands are smeared by 0.1 eV, and their lifetimes, which would smooth peaks and dips, are left out.", "A reflectance is a flat surface's at normal incidence, and the colour is that of its mirror reflection in daylight. They and ε are means over polarisations. The film is free-standing and has that mean ε, and the sunlight is AM1.5G. The sphere is far smaller than the wavelength, and a value for a range is a mean over photon energy.", "r²SCAN puts the filled d bands of Au too high, so any transitions from them begin too low, in a true metal by some tenths of an eV.", "The lowest plasmon is taken as the first energy at which ε₁ rises through zero with an ε₂ under 2, or under 5 if that zero is sharp. The strongest peak of energy loss can lie far higher. Over 8 eV ε₁ often grazes zero, so the plasmon can be many eV wide, and another zero could have counted. Its energy hasn't been tested against measurement."], "values": {"unscreened_plasma_energy_of_free_electrons_eV": 4.08, "least_unscreened_plasma_energy_over_polarisations_eV": 3.46, "polarisation_of_plasmon_and_onset": "along c", "lowest_plasmon_eV": 12.06, "interband_onset_eV": null, "reflectance_percent": {"450 nm": 56, "550 nm": 57, "633 nm": 62, "650 nm": 62}, "permittivity_at_633_nm": {"ε1": -4.8, "ε2": 19}, "interband_ε2": {"0.5 eV": 62, "0.75 eV": 57, "1 eV": 60, "1.25 eV": 46, "1.5 eV": 29, "2 eV": 19, "3 eV": 13, "5 eV": 5.2}, "plasmonic_quality_−ε1/ε2_at_633_nm": 0.25, "colour_CIELAB": {"L*": 81, "a*": 2, "b*": 2, "C*": 3}, "sunlight_absorbed_by_an_opaque_piece_percent": 35, "daylight_through_a_10_nm_film_percent": 24, "width_of_hyperbolic_range_eV": 0.0, "absorption_of_a_small_sphere_in_water_um2_per_um3": {"400 to 700 nm": 16, "700 to 1350 nm": 3.8}, "mean_interband_ε2_from_800_to_2500_nm": 51}, "structure": {"cell": {"a": 7.812, "c": 4.189}, "sites": [["Ca", "2c", "1/3", "2/3", 0], ["Au", "3g", 0.3761, 0, 0.5], ["Ga", "3f", 0.1896, 0, 0], ["Ga", "3g", 0.6988, 0, 0.5]], "relaxed_in": "r²SCAN", "starting_structure": "a calculated one from the Alexandria database"}, "ground_state": {"method": "r²SCAN", "program": "dft", "energy_above_hull_meV_per_atom": 9, "magnetic_order": "none"}, "notes_on_the_results": {"notes": ["The free electrons' plasma energy is 4.08 eV (3.5 across c and 5.1 along c). The plasmon is given for light polarised along c, where the crystal conducts best. That polarisation's ε₁ first rises through zero at 0.72 eV, but with an ε₂ of 67 that is too damped to count as a plasmon. The lowest zero that is sharp, or has little loss, is the plasmon at 12.06 eV.", "For light polarised along c, the ε₂ of the transitions between bands is already over 1 at 0.3 eV, the lowest energy that is looked at, so no onset is given. A clear window, in which it stays under 1 just above the plasmon, is looked for only where the plasmon lies under 5 eV.", "At 633 nm, by axis, ε is −0.51 + 23i across c and −13 + 11i along c. Depending on the polarisation, it reflects 56% across c and 74% along c, a contrast of 18 points.", "The absorption of a small sphere of it in water has no strong, clear peak between 0.5 and 5 eV, but rises to 100 μm² per μm³ by 5 eV. The sphere's plasmon needs ε₁ near −3.5 and a small ε₂.", "From 0.80 eV to 0.97 eV, ε₁ is negative for one polarisation and positive for another. But to count as hyperbolic it has to be larger in size than ε₂ in both, and no such range is 0.05 eV wide. Within that stretch it comes nearest at 0.87 eV, where ε is 7.6 + 60i across c and −10 + 81i along c."]}, "run_times": {"this_property": ["r²SCAN single point with independent-particle optics (11 atoms, 396 k-points, 153 bands, k·p interpolation between the k-points): 2.2 min on 4 vCPUs (AMD EPYC)."]}}